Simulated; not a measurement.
{"formula": "Ba3Ga3NbSi2O14", "space_group": "P321", "property": "dielectric response", "method": {"name": "r²SCAN perturbation theory, at 0 K", "program": "dft", "known_error": "In our tests against measurements, in r²SCAN, electronic permittivities under 5, in transition metals' compounds, were typically 10% off (4 crystals), and static ones under 20 were 4% off (85, mostly measured at room temperature)."}, "notes": ["The indices and the reflectance, at normal incidence, hold well below the gap and above the vibrations, and the polarisability is by Clausius and Mossotti's relation. A single permittivity is a mean over directions, and the single index and the reflectance follow from the mean electronic permittivity. The principal indices are listed lowest first, and the birefringence is their spread.", "Tensors have x along a and y in the plane of a and b, and a Born tensor is that of the atom at its site's listed position, with a row for each direction of the field. An element's sites are numbered in the structure's order.", "The listed frequencies are harmonic, at Γ and transverse, with each degenerate set given once. Stability away from Γ wasn't calculated.", "The static permittivity is for a cell that keeps its shape, so it leaves out any part from a piezoelectric strain.", "The remaining notes are on the crystal's structure and ground state.", "In a wide-gap oxide of Ti, V, Nb, Ta, Mo or W, the gap in r²SCAN is typically 0 to 15% below the measured edge of absorption, by our tests."], "values": {"static_permittivity": 12.6, "electronic_permittivity": 3.38, "ionic_permittivity": 9.23, "refractive_index": 1.84, "principal_refractive_indices": [1.82, 1.82, 1.876], "birefringence": 0.057, "reflectance_below_the_gap": 0.087, "electronic_polarisability_Å3_per_formula_unit": 34.7, "static_permittivity_tensor": [[12.0, 0, 0], [0, 12.0, 0], [0, 0, 13.8]], "electronic_permittivity_tensor": [[3.31, 0, 0], [0, 3.31, 0], [0, 0, 3.52]], "born_charges_e": [{"site": "Ba", "mean": 2.71, "tensor": [[3.02, 0, 0], [0, 2.68, -0.05], [0, -0.09, 2.42]]}, {"site": "Ga", "mean": 3.05, "tensor": [[3.22, 0, 0], [0, 2.49, 0.32], [0, -0.35, 3.44]]}, {"site": "Nb", "mean": 6.25, "tensor": [[5.68, 0, 0], [0, 5.68, 0], [0, 0, 7.37]]}, {"site": "Si", "mean": 3.18, "tensor": [[3.24, 0.02, 0], [-0.02, 3.24, 0], [0, 0, 3.07]]}, {"site": "O1", "mean": -1.94, "tensor": [[-1.79, 0.02, 0], [-0.02, -1.79, 0], [0, 0, -2.25]]}, {"site": "O2", "mean": -2.29, "tensor": [[-2.36, 0.51, 0.62], [0.48, -1.81, -0.83], [0.69, -0.94, -2.7]]}, {"site": "O3", "mean": -2.04, "tensor": [[-2.81, 0.27, -0.11], [0.35, -1.58, -0.09], [-0.11, -0.09, -1.73]]}], "infrared_active_frequencies_cm-1": [82, 89, 92, 94, 106, 127, 130, 149, 161, 173, 196, 226, 229, 242, 252, 287, 306, 314, 317, 398, 419, 458, 470, 482, 523, 563, 572, 618, 665, 677, 870, 888, 929, 986], "permittivity_that_each_adds": [0.8, 0.0, 0.3, 0.03, 1.13, 0.07, 0.59, 0.65, 0.06, 1.34, 0.61, 0.03, 0.59, 0.24, 0.02, 0.29, 0.11, 0.06, 0.24, 0.12, 0.68, 0.0, 0.05, 0.11, 0.02, 0.01, 0.29, 0.23, 0.26, 0.01, 0.15, 0.0, 0.05, 0.07], "other_optical_frequencies_cm-1": [97, 189, 202, 228, 327, 501, 577, 803, 894, 998], "highest_polar_longitudinal_frequency_cm-1": 1028}, "structure": {"cell": {"a": 8.537, "c": 5.2}, "sites": [["Ba", "3e", 0.4305, 0, 0], ["Ga", "3f", 0.7438, 0, 0.5], ["Nb", "1a", 0, 0, 0], ["Si", "2d", "1/3", "2/3", 0.4805], ["O", "2d", "1/3", "2/3", 0.7872], ["O", "6g", 0.1096, 0.8925, 0.7737], ["O", "6g", 0.1758, 0.701, 0.3549]], "relaxed_in": "r²SCAN", "starting_structure": "a calculated one from the Materials Project"}, "ground_state": {"method": "r²SCAN", "program": "dft", "energy_above_hull_meV_per_atom": 0, "magnetic_order": "none"}, "notes_on_the_results": {"notes": ["Of the 9.23 that the ions add to the mean permittivity, 1.34 comes from the vibration at 173 cm⁻¹ (kinetic energy 48% O and 39% Ga), 1.13 from that at 106 cm⁻¹ (37% O, 35% Ga and 24% Ba) and 0.80 from that at 82 cm⁻¹ (62% O, 24% Ba and 11% Ga). The polar vibrations' mean frequency, weighted by what each adds and taken over inverse squares, is 148 cm⁻¹.", "The lowest optical vibration's kinetic energy is 62% O, 24% Ba and 11% Ga, and the highest one's 57% O and 43% Si."]}, "run_times": {"this_property": ["r²SCAN DFPT Γ-point phonons, permittivity and Born charges with their ground state (23 atoms, 36 k-points, 36-point k-mesh for the density and further k-points of its own for the field's response): 99 s on 16 vCPUs (Intel Xeon)."]}}